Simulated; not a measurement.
{"formula": "CsErCdTe3", "space_group": "Cmcm", "property": "point defect", "of": {"defect": "F on Te's site", "site": ["Te", "8f", 0, 0.3762, 0.5435]}, "method": {"name": "HSE06 supercell at one k-point, with the atoms held where r²SCAN+rVV10 left them after a search in PBEsol, and corrected for its size", "program": "VASP 6.6.1, with our DFT code for the band gap and the permittivities, and pydefect 0.10.1 for the correction"}, "notes": ["Charges from +1 to −1 were calculated, in a supercell of 48 atoms whose images lie 10.7 Å apart. There, at one mean-value k-point, away from Γ, VASP relaxed twelve defect structures with PBEsol, and then, with r²SCAN+rVV10, the best at each charge that the defect held. A relaxation stops, often at its first step in the second functional, once it is predicted to gain under 4 meV more in the first or 8 meV in the second, and that gain is counted. One that runs out of steps may have up to 50 meV left. The size correction (after Kumagai and Oba) uses a static permittivity of 7.3 to 14.3 by axis. Of two sites it is on the one that is lowest at a charge of +1, by 0.41 eV in PBEsol. Its other charges were started only there, and on another site its levels may differ.", "Only the nearest neighbours are listed, so longer bonds may be left out.", "The remaining notes are on the crystal's structure and ground state.", "Er is calculated as trivalent, with its 4f electrons held in the core, so their moment and levels are left out. Its PAW file is pslibrary's, regenerated with an added f projector that was set by agreement with VASP.", "The gap in r²SCAN+rVV10 is typically 20 to 30% too narrow, by our tests.", "With spin–orbit coupling a gap in r²SCAN+rVV10 is usually too narrow, so it needn't be nearer the real one than the gap without.", "The ground state's values with spin–orbit coupling are our DFT code's without it, plus the changes that VASP finds in r²SCAN, since our DFT code can't add it with our PAW files that hold 4f electrons in the core."], "caution": "The crystal's structure or ground state is in some doubt; see the notes after the results.", "values": {"host_band_gap_eV": 2.2, "stable_charges": [1, -1], "further_charges_may_be_stable": true, "transition_levels": [{"charges": "+1/-1", "above_valence_band_eV": 1.41, "below_conduction_band_eV": 0.79}]}, "structure": {"cell": {"a": 4.465, "b": 16.732, "c": 11.707}, "sites": [["Cs", "4c", 0, 0.2511, 0.25], ["Er", "4a", 0, 0, 0], ["Cd", "4c", 0, 0.5416, 0.25], ["Te", "4c", 0, 0.9362, 0.25], ["Te", "8f", 0, 0.3762, 0.5435]], "relaxed_in": "r²SCAN+rVV10", "starting_structure": "a measured one from the Crystallography Open Database"}, "ground_state": {"method": "r²SCAN+rVV10", "program": "our DFT code", "energy_above_hull_meV_per_atom": 0, "magnetic_order_without_4f_moments": "none"}, "notes_on_the_results": {"notes": ["VASP then ran HSE06 on three of the defect's structures and on the perfect cell, with the atoms held. Those are the states that were stable in r²SCAN or might become so, and the hybrid hasn't tested any other charge. The valence-band top is the perfect cell's highest level, moved by r²SCAN's step from its k-point to the true top, and the gap of 2.2 eV is HSE06's by our DFT code. These values leave out spin–orbit coupling, which narrows the ground state's gap by 0.26 eV. The 4f electrons of Er are held in the core, so any band edge, level or trapping that they would bring is left out.", "As the Fermi level rises through the gap, the defect's charge goes from +1 to −1. (+1/−1) lies 1.41 eV above the valence-band top and 0.79 eV below the conduction-band bottom. It takes more than one electron at once, but there the charge 0 lies 0.05 eV higher, so near that a negative U isn't shown.", "Counting from the valence-band top, the study from r²SCAN+rVV10's energies, in the same gap, has (+1/−1) at 1.25 eV.", "At a charge of +1, it has 2 Er at 2.23 Å, where Te had 1 Cd at 2.78 Å and 2 Er at 3.09 Å (of which 1 Cd is now 3.38 Å away), and lies 1.3 Å off the site, and one Cd atom has moved 1.0 Å away from the defect's site. At a charge of −1, it has 2 Er at 2.21 Å, where Te had 1 Cd at 2.78 Å and 2 Er at 3.09 Å (of which 1 Cd is now 3.14 Å away), and lies 1.4 Å off the site.", "The remaining notes are on the crystal's structure and ground state.", "The ground state's band edges weren't searched for again with spin–orbit coupling, so its gap with that may be too wide."], "on_the_method": {"known_error": "Twenty donors' levels were 0.13 eV from measured ones on average, but the eight deeper than 0.1 eV were 0.3 off and the worst 1.2."}}, "run_times": {"this_property": ["Our DFT code, r²SCAN single point, 2 runs (12 atoms): 7 s (24 k-points) and 13 s (120 k-points) on 4 vCPUs (AMD EPYC).", "Our DFT code, r²SCAN single point with band energies (12 atoms, 24 k-points, bands at 48 k-points): 9 s on 16 vCPUs (AMD EPYC).", "Our DFT code, r²SCAN single point with band energies, 2 runs (12 atoms): 7 s (24 k-points, bands at 8 k-points) and 11 s (81 k-points, bands at 4 k-points) on 4 vCPUs (AMD EPYC).", "Our DFT code, HSE06 single point with band energies (12 atoms, 24 k-points, bands at 1 k-point): 2.1 min on 16 vCPUs (Intel Xeon).", "Our DFT code, r²SCAN DFPT Γ-point phonons, permittivity and Born charges with their ground state (12 atoms, 48 k-points, 256-point k-mesh for the field's response in a reduced basis): 13 min on 16 vCPUs (Intel Xeon).", "pydefect, finite-size charge corrections, 13 runs: 2 to 3 s each on 4 vCPUs (AMD EPYC), summing to 32 s.", "Its runs, timed or not, include those on the perfect crystal, and the semilocal search for the defect's structures."]}}